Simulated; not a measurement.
{"formula": "C14H12MnN2O4S", "space_group": "P-1", "property": "effective masses", "method": {"name": "r²SCAN+rVV10 without spin–orbit coupling or phonons, as the bare bands' conductivity masses, averaged over each edge's carriers at 300 K", "program": "The DFT code and BoltzTraP2 26.3.1", "known_error": "We have no test on magnets or on bands as narrow as its electrons' and holes', whose masses depend strongly on the functional, and whose real carriers often hop as small polarons."}, "notes": ["A carrier's mass is the harmonic mean over directions.", "The distance to the next band is the least at one k-point, among the states within 0.1 eV of the edge.", "The moments are held in their order, which a real crystal may have lost at 300 K. Another order, even of nearly the same energy, can halve or double a heavy mass.", "Values are capped at 50 mₑ. A heavier mass is only rough, and the interpolation's noise can make it far too light.", "Coordinates of k are in the reciprocal axes of the conventional cell.", "The remaining notes are on the crystal's structure and ground state.", "Without a U, the gap in r²SCAN+rVV10 of a compound with moments on an open d shell can be several times too narrow.", "r²SCAN+rVV10 can choose the wrong magnetic order, or give one to a crystal that really has none."], "caution": "Some of these results are doubtful; see the notes after them.", "values": {"electron_mass_mₑ": 9.3, "electron_masses_by_direction_mₑ": {"at 10° from b": 3.9, "at 17° from the normal to the bc plane": 16, "normal to the ab plane": "over 50"}, "electron_density_of_states_mass_mₑ": 9.3, "effective_density_of_conduction_states_at_300_K_per_cm3": 7.1e+20, "conduction_bottom_at": "zone-boundary point k = (0, 0, 0.5)", "distance_to_the_next_conduction_band_of_its_spin_eV": 0.08, "hole_mass_mₑ": "over 50", "hole_masses_by_direction_mₑ": {"at 9° from b": "over 50", "at 21° from a": "over 50", "at 11° from the normal to the ab plane": "over 50"}, "hole_density_of_states_mass_mₑ": 20, "effective_density_of_valence_states_at_300_K_per_cm3": 2.3e+21, "valence_top_at": "zone-boundary point k = (0, 0, 0.5)", "distance_to_the_next_valence_band_of_its_spin_eV": 0.02}, "structure": {"cell": {"a": 7.804, "b": 8.997, "c": 10.309, "alpha": 73.81, "beta": 73.18, "gamma": 80.04}, "sites": [["N", "2i", 0.1256, 0.347, 0.1791], ["N", "2i", 0.2416, 0.6242, 0.1007], ["H", "2i", 0.0216, 0.1674, 0.3398], ["H", "2i", 0.0309, -0.005, 0.1842], ["H", "2i", 0.1272, 0.1055, 0.9234], ["H", "2i", 0.2314, 0.3658, 0.8339], ["H", "2i", 0.2543, 0.0018, 0.6981], ["H", "2i", 0.2911, 0.8092, 0.1589], ["H", "2i", 0.3643, 0.0474, 0.5158], ["H", "2i", 0.3492, 0.7812, 0.5865], ["H", "2i", 0.395, 0.5436, 0.7847], ["H", "2i", 0.4794, 0.9279, 0.9214], ["H", "2i", 0.4632, 0.2117, 0.2674], ["H", "2i", 0.4768, 0.3652, 0.4529], ["Mn", "2i", 0.0919, 0.5102, 0.3213], ["C", "2i", 0.0714, 0.1118, 0.1399], ["C", "2i", 0.0686, 0.2058, 0.2271], ["C", "2i", 0.128, 0.1715, -0.0035], ["C", "2i", 0.1666, 0.2283, 0.5825], ["C", "2i", 0.187, 0.3185, 0.9455], ["C", "2i", 0.1891, 0.4014, 0.0407], ["C", "2i", 0.2676, 0.5507, -0.0015], ["C", "2i", 0.2806, 0.6201, 0.4965], ["C", "2i", 0.3094, 0.0937, 0.6084], ["C", "2i", 0.3151, 0.7566, 0.0718], ["C", "2i", 0.3716, 0.6076, 0.8639], ["C", "2i", 0.4163, 0.7148, 0.5086], ["C", "2i", 0.4196, 0.8213, 0.9403], ["C", "2i", 0.4496, 0.7444, 0.835], ["O", "2i", 0.0517, 0.2606, 0.6875], ["O", "2i", 0.1763, 0.5593, 0.6102], ["O", "2i", 0.178, 0.2991, 0.4567], ["O", "2i", 0.2847, 0.6077, 0.3772], ["S", "2i", 0.4865, 0.1571, 0.6566]], "relaxed_in": "r²SCAN+rVV10", "starting_structure": "a measured one from the Crystallography Open Database"}, "ground_state": {"method": "r²SCAN+rVV10", "program": "dft", "energy_above_hull_meV_per_atom": 197, "magnetic_order": "antiferromagnetic"}, "notes_on_the_results": {"notes": ["Electrons, whose edge lies at the zone-boundary point k = (0, 0, 0.5): 3.85 mₑ at 10° from b, 16.0 at 17° from the normal to the bc plane and 620 normal to the ab plane, with a harmonic mean of 9.28. Their density-of-states mass, with all bands and valleys, is 9.28 mₑ. At the edge's own wavevector, the next band of its spin lies 0.23 eV higher. Among the states within 0.1 eV of the edge, that vertical distance falls to about 0.08 eV.", "Holes, whose edge lies at the zone-boundary point k = (0, 0, 0.5): 140 mₑ at 9° from b, 220 at 21° from a and 530 at 11° from the normal to the ab plane, with a harmonic mean of 220. Their density-of-states mass, with all bands and valleys, is 20.4 mₑ. At the edge's own wavevector, the next band of its spin lies 0.06 eV lower. Among the states within 0.1 eV of the edge, that vertical distance falls to about 0.02 eV.", "The gap of these bands, 1.55 eV, is well under HSE06's, 3.03, so their edges may be other states than the real ones, or have other shapes.", "The remaining notes are on the crystal's structure and ground state.", "Its volume ends 5% smaller than in the measured structure from which it began. The calculation leaves out thermal and zero-point expansion."]}, "run_times": {"this_property": ["r²SCAN+rVV10 single point with band energies, 5 runs (68 atoms, 75 k-points, spin-polarised): from 2.0 min (bands at 1 k-point) to 7.3 min (bands at 320 k-points) on 16 vCPUs (AMD EPYC), summing to 26 min.", "BoltzTraP2, band interpolation and Boltzmann transport (68 atoms, 8 bands, 313 irreducible k-points): 3 s on 4 vCPUs (AMD EPYC).", "Together these used 7.0 vCPU-hours."]}}